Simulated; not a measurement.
{"material": "amorphous Si₈₈Zr₁₂ oxide", "nominal_atomic_percent": {"O": 66.67, "Si": 29.33, "Zr": 4.0}, "how_its_cells_were_made": "The learned potential PET-MAD-S 1.6 cooled 6 melts of about 99 atoms (starting temperature 4000 to 4500 K) at 88 to 99 K/ps, with its pressure corrected to DFT's, to 45% of their starting temperature, and then to 300 K in a few ps. VASP, in r²SCAN+rVV10 without spin, then relaxed each glass's atoms and volume at 0 K. Springs kept the hot anions from pairing. So fast a quench leaves more disorder than a real glass has, and the composition may really crystallise or unmix.", "cell": "Number 1 of 6. One cell's values scatter about the glass's.", "atoms_in_the_cell": {"O": 66, "Si": 29, "Zr": 4}, "structure": {"method": "A learned potential's quench, last relaxed in r²SCAN+rVV10 by our DFT code.", "cubic_cell_side_angstrom": 11.357, "positions_angstrom": {"O": [[6.11, 9.49, 4.56], [9.61, 9.81, 0.95], [0.59, 10.2, 10.95], [2.97, 9.08, 10.51], [1.45, 8.52, 3.46], [5.61, 1.73, 0.85], [1.32, 3.74, 4.51], [1.06, 5.1, 11.17], [8.67, 2.36, 4.05], [8.7, 8.82, 4.77], [5.21, 8.02, 0.08], [0.07, 10.93, 6.88], [7.36, 0.1, 9.14], [7.59, 8.92, 2.44], [4.7, 10.66, 0.3], [6.5, 4.14, 1.49], [8.36, 2.34, 9.92], [0.71, 7.67, 10.89], [1.72, 2.15, 2.22], [5.06, 5.36, 4.78], [2.27, 7.88, 5.9], [11.33, 8.66, 5.66], [1.17, 8.99, 8.67], [3.34, 8.96, 1.74], [7.57, 4.55, 5.15], [1.29, 6.13, 8.84], [0.96, 4.77, 6.7], [7.86, 5.2, 8.91], [1.63, 10.92, 2.57], [11.04, 1.11, 3.64], [3.0, 4.0, 8.36], [0.46, 3.69, 8.88], [3.96, 3.88, 0.82], [9.28, 0.21, 5.37], [10.16, 6.14, 9.96], [8.22, 9.6, 7.53], [9.71, 0.11, 10.34], [0.15, 2.2, 6.44], [5.43, 11.31, 2.79], [3.09, 10.89, 7.05], [8.72, 11.33, 2.89], [3.54, 10.03, 4.13], [0.57, 6.28, 4.32], [2.6, 5.1, 2.92], [5.6, 10.5, 7.59], [1.96, 2.44, 10.82], [0.61, 1.16, 8.9], [11.09, 0.66, 1.14], [5.56, 4.08, 7.97], [8.71, 4.57, 0.03], [6.59, 8.93, 9.44], [7.66, 6.96, 10.84], [8.75, 4.68, 2.88], [6.96, 7.0, 4.25], [4.54, 1.64, 7.83], [10.77, 2.72, 10.89], [7.21, 10.97, 0.84], [9.55, 1.1, 7.92], [5.62, 6.46, 9.28], [0.23, 4.5, 2.19], [6.56, 6.24, 6.81], [8.68, 2.56, 1.25], [10.19, 4.16, 5.19], [5.0, 0.4, 5.42], [4.84, 2.89, 3.1], [3.75, 3.24, 6.04]], "Si": [[1.38, 8.98, 10.26], [8.82, 3.93, 4.36], [5.17, 3.14, 1.53], [9.45, 0.93, 3.95], [0.74, 0.91, 2.4], [8.62, 5.82, 10.2], [7.32, 8.55, 4.01], [0.45, 6.22, 10.24], [1.53, 4.67, 8.2], [4.55, 0.23, 6.99], [4.07, 9.17, 0.32], [9.23, 2.9, 11.12], [8.74, 0.87, 9.3], [5.73, 0.17, 1.21], [6.37, 5.46, 8.23], [11.13, 1.04, 7.51], [2.5, 9.63, 2.95], [6.53, 5.8, 5.24], [10.6, 10.84, 0.17], [4.22, 3.23, 7.57], [6.24, 7.6, 10.26], [0.27, 3.66, 5.76], [5.04, 10.66, 4.22], [0.69, 2.45, 9.89], [6.94, 10.09, 8.38], [1.04, 5.01, 3.43], [1.06, 7.74, 4.82], [8.29, 10.23, 1.79], [8.07, 4.03, 1.6]], "Zr": [[1.95, 3.77, 1.01], [9.62, 9.82, 6.14], [1.68, 9.54, 6.91], [3.75, 4.02, 4.25]]}}, "density": {"method": "The volume that VASP's r²SCAN+rVV10 gave after the learned potential's quench.", "known_error": "It was 4% from the measured density (root mean square) in 45 oxide glasses and dense films.", "g_per_cm3": 2.53}, "thermal_conductivity": {"method": "Calculated by the harmonic theory of Allen and Feldman, in r²SCAN+rVV10 without spin, by our plane-wave PAW DFT code. That relaxed the cell's atoms again at its volume, to 0.003 eV/Å, and found its force constants by perturbation theory, at 500 eV and Γ. They were interpolated to 4×4×4 wavevectors, with the long-ranged forces of the Born charges. A mode's diffusivity sums its couplings to the others by the heat flux, and we gave that sum's delta function a Gaussian's standard deviation of 1.5 meV, which is four spacings of the lower half of the modes. The modes have Bose–Einstein statistics, and the structure is frozen at every temperature. Anharmonicity, the long free paths of sound waves, any electrons' heat and a film's interfaces are left out.", "known_error": "It usually reads low, and it failed its check on films. For about 55 bulk oxide glasses at room temperature, it gave a median 0.8 of the measured value, and 0.65 to 1.1 for eight in ten. About a quarter of those were measured as diffusivities, which we multiplied by our own heat capacities. For 19 oxide and nitride films the median was 0.8 too, but that range was 0.5 to 1.6, and it predicted the changes between one laboratory's films no better than assuming none. In–Zn and In–Ga–Zn oxides read 0.45 to 0.75, and no oxide of Hf or Zr could be checked. Other temperatures are nearly unchecked, and the cold values can be much lower still, as Si₃N₄'s was at 100 K.", "at_300_k_w_per_m_k": 0.854, "along_x_y_and_z_at_300_k_w_per_m_k": [0.903, 0.803, 0.856], "by_temperature_w_per_m_k": {"100 K": 0.455, "150 K": 0.612, "200 K": 0.719, "250 K": 0.796, "300 K": 0.854, "400 K": 0.935, "500 K": 0.987, "600 K": 1.02}}, "dielectric_response": {"method": "Perturbation theory in r²SCAN+rVV10 by our DFT code, on a shifted 2×2×2 mesh, with the ions' part from the harmonic modes at Γ. One soft mode can dominate that part in a cell.", "known_error": "These weren't themselves checked against measurements. In 356 oxide cells both constants were a median 2% above those of a method in VASP, whose static constant erred by about 25% against measured oxides. That one was 1.6 to 1.8 times too high for five of nine films with much La or Zr, and only 0.4 to 0.6 of the four highest measured constants, those of Nb₂O₅, SrTa₂O₆, LaLuO₃ and a bismuth borate.", "electronic_dielectric_constant": 2.35, "static_dielectric_constant": 4.6, "mean_born_charges_e": {"O": -1.71, "Si": 3.31, "Zr": 4.16}}, "run_times": ["r²SCAN+rVV10 relaxation, perturbation theory with a field and Allen–Feldman sums in our DFT code (99 atoms): 499 s on 16 vCPUs (AMD EPYC)."]}